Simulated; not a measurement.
{"formula": "FeNi2GaN", "space_group": "P4/mmm", "property": "electric field gradients and quadrupole couplings", "method": {"name": "r²SCAN", "program": "our DFT code", "known_error": "In our tests on 74 crystals, none a known magnet or with a U, 83 quadrupole couplings lay typically 10% from the measured ones, but small ones can be far off, and in four salts with nearly degenerate d orbitals Fe's Mössbauer splittings were mostly 1.6 to 3 times too large."}, "notes": ["The gradients are for atoms at rest. Vzz is the tensor's principal value of largest size. A coupling is the size of eQVzz/h, for the isotope's tabulated quadrupole moment Q (Stone, IAEA, INDC(NDS)-0833, 2021).", "The gradient at Ni is less sure than the known error says. In our repeats of gradients over 0.3 × 10²¹ V/m² that passed our other checks, our DFT code's and VASP's sizes differed by over a quarter at 17 of 48 sites of Ni and 12 of 44 of Ir, against 4% of all others.", "The gradients are those of the magnetic state, whose order, uneven filling of the orbitals or slight distortion can give a site a gradient or an asymmetry that the structure's symmetry forbids. Where it makes a site's atoms differ, the largest is given. An NQR line leaves out the hyperfine field of that order, which would split it.", "The remaining notes are on the crystal's structure and ground state.", "r²SCAN can give a metal moments that are too large, or that the real one lacks, and can choose the wrong order."], "caution": "Some of these results are doubtful; see the notes after them.", "values": {"sites": {"Fe": {"Vzz_1e21_V_per_m2": -4.32, "asymmetry": 0.0}, "Ni": {"Vzz_1e21_V_per_m2": 2.31, "asymmetry": 0.72, "isotope": "61Ni", "quadrupole_coupling_size_MHz": 9.04, "highest_NQR_line_MHz": 4.89}, "Ga": {"Vzz_1e21_V_per_m2": 2.35, "asymmetry": 0.0, "Vzz_axis": "along c", "isotope": "69Ga", "quadrupole_coupling_size_MHz": 9.71, "highest_NQR_line_MHz": 4.86}, "N": {"Vzz_1e21_V_per_m2": -1.09, "asymmetry": 0.0, "isotope": "14N", "quadrupole_coupling_size_MHz": 0.541, "highest_NQR_line_MHz": 0.406}}}, "structure": {"cell": {"a": 3.759, "c": 3.776}, "sites": [["Fe", "1a", 0, 0, 0], ["Ni", "2e", 0, 0.5, 0.5], ["Ga", "1c", 0.5, 0.5, 0], ["N", "1b", 0, 0, 0.5]], "relaxed_in": "r²SCAN", "starting_structure": "a calculated one from the Alexandria database"}, "ground_state": {"method": "r²SCAN", "program": "our DFT code", "energy_above_hull_meV_per_atom": 158, "magnetic_order": "ferromagnetic"}, "notes_on_the_results": {"notes": ["By Löwdin's projections, Ga's p orbital along the axis of Vzz holds 0.84 electrons, and the two across it 0.89 each on average. These counts move charge from anions to cations, so they compare only between sites with like neighbours, and to about 0.03 electron. In our tests an imbalance of under 0.2 electron followed the gradient poorly.", "At Fe, Ni and N, a coarser mesh of k-points may change the gradient by up to a quarter, or by 0.04 × 10²¹ V/m² where it is small."]}, "run_times": {"this_property": ["Our DFT code, r²SCAN single point with electric field gradients (5 atoms, 7,168 k-points, spin-polarised): 51 s on 16 vCPUs (Intel Xeon).", "Our DFT code, r²SCAN single point with electric field gradients (5 atoms, 3,528 k-points, spin-polarised): 89 s on 4 vCPUs (Intel Xeon).", "Our DFT code, r²SCAN single point (5 atoms, 1,600 k-points, spin-polarised): 82 s on 4 vCPUs (Intel Xeon).", "Together these used 25 vCPU-minutes."]}}